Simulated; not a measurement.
{"material": "ZrO2 with Y on 12.5% of the cation sites and compensating vacancies on 3.12% of the O sites, with the dopants in quasi-random arrangement 2, stress-free", "series": ["ZrO2 with 4 Y on cation sites and 2 anion vacancies, in a cell of 32 formula units, stress-free: the dopants' arrangement changes", "ZrO2 with 4 X on cation sites and 2 anion vacancies, in a cell of 32 formula units, with the dopants in quasi-random arrangement 2, stress-free: the element X changes", "ZrO2 with 2n Y on cation sites and n anion vacancies, in a cell of 32 formula units, with the dopants in quasi-random arrangement 2, stress-free: the number n changes"], "method": "Plane-wave PAW DFT in our DFT code, with static nuclei, in a neutral periodic cell of 32 formula units, Zr28Y4O62. Structures were searched with the learned potential PET-MAD, which also proposed the steps, and relaxed on r²SCAN+rVV10's forces at the k-point (¼, ¼, ¼). Values in r²SCAN, PBEsol and LDA are each relaxed again in that functional, on its own lattice, and HSE06's are single points on the r²SCAN+rVV10 structures. Energies, gaps and charges are taken on four k-points that include Γ, after a search for lower electronic states, which also tries spin in the main method, and in the others if the gap is narrow. A gap is between the last filled and the first empty level there, a defect's included. The smooth cutoff is centred at 570 eV, or 510 eV in HSE06. The cell's edges are free and its angles held. The polar phase's long axis is a, its polar and spacer layers alternate along b, and its polar axis is c. Space groups are those of the pure oxides. The starting state was tested for a plateau by relaxing its atoms further, towards 0.001 eV/Å, and then its cell if they moved, and any fall of over 0.5 meV per formula unit was kept. The reversed states and any minimum on a route weren't tested so. The cations are in one fixed quasi-random arrangement. Coordinations are Hoppe's effective ones, with their weighted bond lengths. The dopants' and vacancies' sites aren't searched again in the reversed state, so it can differ in energy. Uniform reversal is a climbing elastic band on which the rows of anions along c are held in step, as is the ions' net shift along a and b. The atoms are otherwise free. A barrier is its top over the starting state. That top wasn't tested for a second unstable direction, so a lower way may lie beside it. The polarisation is half the charge that a reversal moves along c, by Berry phases. Those phases, and the images' and the reversed state's energies, are at (¼, ¼, ¼). The steepest slope is the field along c at which the band's own path would run downhill throughout. Nothing is relaxed in a field, so it only estimates the intrinsic coercive field. Real films switch by nuclei and moving walls, at lower fields.", "known_errors": ["The checks against measurements give mean differences, for r²SCAN+rVV10 unless another method is named. Our marks were set beforehand. A value's is in brackets, and changes between compositions or stresses have to be within 50% of their size, with 80% going the right way.", "The polarisation by the tetragonal route, against spontaneous ones inferred from Y-doped HfO2 films: 12% off on 3 values (mark 20%). This met our marks.", "That polarisation, against √3 times the remanent one of (111) HfO2 films with Ce, Y or Zr: 2.1 times as large on 5 values (mark 20%); the changes are 46% off; 2 of 2 go the right way. This missed our marks. A remanent value counts only the part of a film that is polar and switches.", "The steepest slope of a uniform reversal's energy against its polarisation, on the route where it's least, against the coercive fields along c of (111) HfO2 films with Ce, Y or Zr: 7.7 times as large on 5 values (mark 50%). This missed our marks. Films switch by nuclei and moving walls.", "Barriers have no measured values. Other dopants weren't checked, nor the effects of vacancies or strain.", "VASP's r²SCAN+rVV10 differs by 4% on 22 barriers (of 74 meV per formula unit on average).", "In undoped crystals, on 24 barriers (of 106 meV per formula unit on average), the differences from the RPA are 5% for r²SCAN+rVV10, 7% for r²SCAN, 5% for PBEsol, 9% for LDA and 12% for HSE06.", "The free path is searched twice, the second time harder, and the lower sound one is kept. ", "Our DFT code warns that the Berry phases' mesh is coarse, but 2×2×4 k-points changed 15 polarisations by 0.3% at most.", "Another quasi-random arrangement of the dopants changed 48 uniform barriers by 11% on average, and 37 meV per formula unit at most."], "doubts": ["Some of these results are doubtful; see the notes after them."], "starting_state": {"r²SCAN+rVV10": {"a_b_c_A": [5.275, 5.107, 5.128], "volume_per_cation_site_A3": 34.54, "by_element": {"Y": {"coordination": 6.9, "bond_A": 2.305, "bader_charge_e": 2.26}, "Zr": {"coordination": 6.5, "bond_A": 2.138, "bader_charge_e": 2.68}, "O": {"coordination": 3.3, "bond_A": 2.152, "bader_charge_e": -1.36}}, "mean_anion_shifts_from_fluorite_A": {"tetragonal_along_a": 0.296, "polar_along_c": 0.211, "antipolar_along_c": 0.198}}, "gap_eV": {"r²SCAN+rVV10": 3.77, "HSE06": 4.84}}, "uniform_reversal": {"by the tetragonal structure": {"motion": "The threefold oxygens go back through their fluorite sites, and the same layers end polar.", "no_band_to_a_reversed_state": "In r²SCAN+rVV10 the reversed state distorted past our own limits for counting it as that phase, or changed its variant. It ended 0.32 Å rms from the pure polar phase, with 6 atoms over 0.7 Å from its sites, and 45% of the way to the tetragonal phase.", "barrier_to_the_tetragonal_phase_meV_per_formula_unit": {"r²SCAN+rVV10": 6.5, "HSE06": 7.2}, "r²SCAN+rVV10": {"tetragonal_minimum": "yes", "anions'_mean_travel_against_the_cations_A": 0.19, "effective_charge_of_an_anion_over_that_travel_e": -1.99, "images": {"charge_switched_uC_per_cm2": [0.0, 4.6, 9.3, 13.6, 20.7, 27.4, 33.9], "energy_meV_per_formula_unit": [0.0, 2.1, 5.4, 6.5, 1.7, -7.3, -12.3], "largest_force_left_eV_per_A": 0.04}}, "top": {"r²SCAN+rVV10": {"a_b_c_A": [5.249, 5.118, 5.13], "volume_per_cation_site_A3": 34.45, "by_element": {"Y": {"coordination": 7.4, "bond_A": 2.324, "bader_charge_e": 2.26}, "Zr": {"coordination": 6.4, "bond_A": 2.136, "bader_charge_e": 2.68}, "O": {"coordination": 3.3, "bond_A": 2.153, "bader_charge_e": -1.36}}, "mean_anion_shifts_from_fluorite_A": {"tetragonal_along_a": 0.256, "polar_along_c": 0.128, "antipolar_along_c": 0.102}}, "gap_eV": {"r²SCAN+rVV10": 3.79, "HSE06": 4.84}}}, "with the layers changing roles": {"motion": "The spacer layers turn polar as the polar ones turn into spacers. Halfway is the Pbcn structure, or the tetragonal one where the antipolar shift vanishes.", "no_band_to_a_reversed_state": "In r²SCAN+rVV10 the reversed state relaxed to a structure nearer to the tetragonal phase. It ended 0.21 Å rms from the pure tetragonal phase, with 0 atoms over 0.7 Å from its sites, and 15% of the way to the polar phase."}, "across the cation planes": {"motion": "The threefold oxygens go on through a plane of cations, by the Pbcm structure. That moves charge the opposite way to the other two routes.", "no_band_to_a_reversed_state": "In r²SCAN+rVV10 the reversed state relaxed to a structure nearer to the tetragonal phase. It ended 0.17 Å rms from the pure tetragonal phase, with 1 atom over 0.7 Å from its sites, and 11% of the way to the polar phase."}}, "notes_on_the_results": {"doubts": ["The cell that is listed as the polar phase is strongly distorted, and lies 27% of the way to the tetragonal phase. The other energies count from it.", "Of two searches for the stress-free polar phase, before any neutral vacancy was added, the less distorted cell was kept, which lay 27% of the way to another phase or variant. The other, at 28%, was 9 meV per formula unit lower in r²SCAN+rVV10."]}, "run_times": ["tighter r²SCAN+rVV10 relaxations of the phases in our DFT code, 4 runs (94 atoms): 54 to 83 s each on 8 vCPUs (AMD EPYC, Intel Xeon).", "one route's r²SCAN+rVV10 relaxations and elastic bands in our DFT code, with starts and steps from PET-MAD, 3 runs (94 atoms): 597 to 1,379 s each on 8 vCPUs (Intel Xeon).", "r²SCAN+rVV10 single points in our DFT code, with a search for lower electronic states and Bader charges (94 atoms): 1,855 s on 8 vCPUs (Intel Xeon).", "the phases, bands and saddle relaxed again in r²SCAN, in our DFT code, with steps from PET-MAD (94 atoms): 425 s on 8 vCPUs (Intel Xeon).", "tighter r²SCAN relaxations of the phases in our DFT code (94 atoms): 519 s on 8 vCPUs (Intel Xeon).", "r²SCAN single points in our DFT code, with a search for lower electronic states (94 atoms): 465 s on 8 vCPUs (Intel Xeon).", "the phases, bands and saddle relaxed again in PBEsol, in our DFT code, with steps from PET-MAD (94 atoms): 165 s on 8 vCPUs (AMD EPYC).", "tighter PBEsol relaxations of the phases in our DFT code (94 atoms): 162 s on 8 vCPUs (Intel Xeon).", "PBEsol single points in our DFT code, with a search for lower electronic states (94 atoms): 65 s on 8 vCPUs (AMD EPYC).", "the phases, bands and saddle relaxed again in LDA, in our DFT code, with steps from PET-MAD (94 atoms): 332 s on 8 vCPUs (Intel Xeon).", "tighter LDA relaxations of the phases in our DFT code (94 atoms): 136 s on 8 vCPUs (Intel Xeon).", "LDA single points in our DFT code, with a search for lower electronic states (94 atoms): 118 s on 8 vCPUs (Intel Xeon).", "HSE06 single points in our DFT code, with a search for lower electronic states (94 atoms): 1,340 s on 16 vCPUs (AMD EPYC).", "r²SCAN+rVV10 single points in our DFT code, with a search for lower electronic states and Berry phases (94 atoms): 394 s on 8 vCPUs (Intel Xeon)."]}